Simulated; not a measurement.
{"what": "Modifying a surface, as before an etch: added F, on bare GaN(10-10)", "coverage": "8 F atoms in the cell, which is 8.1 per nm², or 4/3 for each (1×1) cell of the unreconstructed face", "series": "The coverage changes, through 2, 4, 6, 8, 12 and 18 in the cell.", "method": "Plane-wave PAW DFT in our DFT code, with a smooth cutoff centred on 570 eV, a Γ-centred 2×2 mesh, a dipole correction, and Gaussian smearing of 0.02 eV, extrapolated to zero. Slabs and gases were relaxed in r²SCAN+rVV10. RPBE, rev-vdW-DF2 and HSE06 are single points on the r²SCAN+rVV10 structures and lattice, and of those only rev-vdW-DF2 has dispersion. The cell keeps the untreated lattice, so a modified layer can be strained. Energies have no zero-point, thermal or spin–orbit terms, and none is a barrier. Each slab's energy had a search for lower electronic states, spin-polarised ones included (a lighter one in HSE06). Each gas is the lowest of a few shapes, in each functional's own lowest spin, which needn't be the measured ground state.", "starting_surface": "Ga₄₈N₄₈, over 98.6 Å². The slab was cut from the bulk crystal, with 4 bilayers and a bare, relaxed back. The lowest 2 are held.", "search": "Basin hopping with short anneals, on the learned potentials PET-MAD-XS and PET-MAD-S (1.6), which have no spin, tried 7,706 structures, with the added atoms on the surface, in its bonds and beneath it. From the lowest, 200 more were tried on another learned potential. In at least one round the lowest there didn't count, as part of its layer had come off or stood too high. The lowest structures on like materials, at a neighbouring coverage (after a further search) and with other added elements were also tried here, first on a learned potential. The structure shown was missed by this coverage's own search, and found by a further search from a neighbouring coverage's lowest. The surface's own atoms could move, but none was added or lost. A structure didn't count if a molecule had come off, if two like added atoms had bonded, if one lay among the held atoms, or if it stood over 6 Å above the starting top. DFT calculated 15 of them and relaxed 15, with PET-MAD-S choosing the optimiser's steps. DFT ranked them without spin, apart from the few that had a search for lower states, and then tried 3 of the others again with spin. The lowest in this cell needn't be the real surface's form, nor one that it can reach.", "known_errors": "This surface's values haven't been checked against measurements. On elemental metals, r²SCAN+rVV10 overbound 14 measured adatoms by a mean 12% of their bonds (0.41 eV), and RPBE erred by 5%. Against nine measured enthalpies of reactions among main-group gases, the bare electronic energies were off by a mean 2% (0.16 eV) in r²SCAN+rVV10, 8% in RPBE, 5% in rev-vdW-DF2 and 2% in HSE06. Against four of tungsten's fluorides, which also lack spin–orbit coupling, r²SCAN+rVV10 overbound by a mean 7% (0.9 eV). Removal energies haven't been checked against measurements, and aren't etch rates. They can jump by several eV between coverages, with how well the hole heals. Of about 1,600 whose remaining atoms another calculation also reached, a fifth were over 10% lower with the rest in its lowest known form. RPBE's removal energies can be far below the others'. In one test each on Si, TiN and HfO₂, relaxing the slabs in RPBE at its own volume raised them by 1, 5 and 19% (up to 0.65 eV), which closed under a fifth of that difference. A second search, twice as hard and from another seed, ended over 0.05 eV a cell above or below the first in 3 of 78 plain overlayers, and in 33 of 76 rebuilt layers. Those 33 differed by a median 3% of the mean reaction energy (0.04 eV), and four by over 10%. On the same structures and one k-point, VASP differed from our DFT code by a mean 0.7% in both 173 reaction energies (0.01 eV) and 100 removal energies (0.03 eV). Lower structures can still have been missed. A rebuilt layer's shift of levels depends on the structure that its search ended in, which all the methods share. In 76 such layers a second search moved it by a mean 22% (0.24 eV) in r²SCAN+rVV10, and by up to 2 eV, with a change of sign. It moved 78 plain overlayers' shifts by a mean 4%, and seven of those by 0.05 to 0.5 eV.", "lowest_structure_in_r²SCAN+rVV10": "Back bonds broken in the cell: 11. Added atoms that lie beneath a neighbour: 0. Atoms other than H, N, O, S and halogens that lie over 1.2 Å from the starting places that they best match: 1 Ga (up to 3.2 Å; 1 lifted by over 1.5 Å, and at most 1.8). New bonds among the surface's own atoms: 2 N–N and 1 Ga–N. Formed, and still on the surface: 1 N₃.", "reaction_energies_eV (negative is downhill)": [{"reaction": "1/2 F₂(g) → F(surface)", "mean_from_the_starting_surface": {"r²SCAN+rVV10": -3.59, "RPBE": -3.21, "rev-vdW-DF2": -3.36, "HSE06": -3.44}, "methods_on_its_sign": "they agree", "mean_from_6_to_8_in_the_cell": {"r²SCAN+rVV10": -4.11, "RPBE": -3.39, "rev-vdW-DF2": -3.62, "HSE06": -3.85}}, {"reaction": "F(g) → F(surface)", "mean_from_the_starting_surface": {"r²SCAN+rVV10": -4.45, "RPBE": -4.19, "rev-vdW-DF2": -4.54, "HSE06": -4.21}, "methods_on_its_sign": "they agree"}, {"reaction": "HF(g) → F(surface) + 1/2 H₂(g)", "mean_from_the_starting_surface": {"r²SCAN+rVV10": -0.77, "RPBE": -0.51, "rev-vdW-DF2": -0.65, "HSE06": -0.53}, "methods_on_its_sign": "they agree"}], "taking_off_an_atom": {"about": "The energy to take one atom of the surface into the gas, alone or with ligands from within 5 Å. PET-MAD-S ranked up to 12 unlike atoms that have enough within that reach, mostly with only their own and the nearest others, and DFT relaxed what the easiest of those left behind. That had no further search, so each value is an upper bound on its reaction's energy in this cell. A lone atom was taken from a modified site. Bonds and moves are net changes, since a like atom can drop into the hole. Only these products were tried.", "from_this_surface": [{"leaves_as": "GaF₃(g)", "its_unpaired_electrons_in_r²SCAN+rVV10": 0, "energy_eV": {"r²SCAN+rVV10": 5.57, "RPBE": 3.63, "rev-vdW-DF2": 4.79, "HSE06": 4.7}, "methods_on_the_sign": "they agree", "bonds_cut": {"Ga–N": 3, "Ga–F": 4}, "net_bonds_gained_by_the_rest": {"Ga–N": 2}, "its_ligands": "It had 1 of its 3 ligands, and took 2 from other atoms.", "atoms_tried": 10, "largest_move_of_the_rest_Å": 4.06}]}, "the_modified_layer": {"about": "All in r²SCAN+rVV10, as means over each group. For the surface's own atoms, two numbers are the values before and after the modification. Bonds are judged by distance. A back bond joins two of the starting surface's atoms, other than H and terminal groups, and counts as broken once it's 25% longer, its N is within 1.2 Å of another, or another atom has gone into it. ICOHP (more negative for a stronger covalent bond, and not a bond energy) and the bond order ICOBI come from our DFT code's own, still provisional projection, and compare only between bonds of the same elements. Bader's charges are left out where their basins are in doubt. Löwdin's depend on the projection, and show only trends.", "added_atoms": [{"atoms": "6 F, bonded to 2 Ga", "height_over_those_Å": 0.87, "Bader_charge_e": -0.77, "Löwdin_charge_e": -0.43, "F–Ga": {"length_Å": 1.945, "range_Å": [1.89, 2.0], "ICOHP_eV": -4.32, "ICOBI": 0.39}}, {"atoms": "2 F, bonded to 1 Ga", "height_over_those_Å": 1.49, "Bader_charge_e": -0.72, "Löwdin_charge_e": -0.48, "F–Ga": {"length_Å": 1.738, "ICOHP_eV": -7.38, "ICOBI": 0.71}}], "lowest_and_highest_added_atom_over_the_starting_top_Å": [-1.18, 2.86], "mean_distance_to_the_nearest_like_added_atom_Å": {"F": 3.01}, "the_surface's_atoms": [{"atoms": "10 Ga, bonded to 1 F of the added atoms", "rise_Å": 0.1, "Bader_charge_e": [1.62, 1.74], "change_of_Löwdin_charge_e": 0.1, "back_bonds_an_atom": {"before": 3.6, "kept": 2.9, "broken": 0.7}, "kept_back_bonds": {"to": "N", "length_Å": [1.91, 1.915], "ICOHP_eV": [-6.15, -6.09], "ICOBI": [0.744, 0.722]}}, {"atoms": "1 Ga, bonded to 2 F of the added atoms", "rise_Å": 0.65, "Bader_charge_e": [1.55, 1.86], "change_of_Löwdin_charge_e": 0.23, "back_bonds_an_atom": {"before": 3.0, "kept": 2.0, "broken": 1.0}, "kept_back_bonds": {"to": "N", "length_Å": [1.852, 1.891], "ICOHP_eV": [-6.98, -6.3], "ICOBI": [0.903, 0.772]}}, {"atoms": "1 lifted Ga, bonded to 2 F of the added atoms", "rise_Å": 1.82, "Bader_charge_e": [1.55, 1.94], "change_of_Löwdin_charge_e": 0.31, "back_bonds_an_atom": {"before": 3.0, "kept": 0.0, "broken": 3.0, "new": {"N": 1.0}}}], "broken_back_bonds_in_the_cell": 11}, "levels_eV": {"about": "The edges are the highest filled and lowest empty levels on the mesh, from the vacuum over the top face. The whole slab's are often states of its untreated back, so the upper half's take only levels with a third or more of their weight above about the starting slab's middle, and can jump by 1 eV or more as a level crosses that share. They are a thin slab's, which may be surface states, and aren't the bulk's ionisation energy or electron affinity.", "edges": {"r²SCAN+rVV10": {"before": {"whole_slab": [-5.87, -3.91], "upper_half": [-5.87, -3.91]}, "after": {"whole_slab": [-7.28, -5.51], "upper_half": [-7.28, -4.6]}}, "HSE06": {"before": {"whole_slab": [-6.27, -3.46], "upper_half": [-6.27, -3.46]}, "after": {"whole_slab": [-7.87, -5.26], "upper_half": [-7.87, -4.31]}}}, "rise_of_the_vacuum_level_over_the_held_atoms'_potential": {"r²SCAN+rVV10": 1.76, "RPBE": 1.74, "rev-vdW-DF2": 1.67, "HSE06": 1.96}}, "other_structures": {"others_that_r²SCAN+rVV10_relaxed_to_within_0.01_to_0.2_eV_a_cell": 1, "some_with_other_sites_or_bonds (which needn't be the next lowest)": [{"r²SCAN+rVV10_energy_above_this_one_eV_a_cell": 0.0, "added_atoms": "4 F bonded to 2 Ga; 3 F bonded to 1 Ga; 1 F bonded to 3 Ga, with at least one of those over 0.6 Å above it. Broken bonds of the surface's own: 11. New ones: 3."}]}, "structure": {"about": "Relaxed in r²SCAN+rVV10, in Cartesian Å, and without its 48 deepest atoms.", "cell": [[10.845, 0.0, 0.0], [-4.937, 9.095, 0.0], [0.0, 0.0, 29.0]], "added": ["F 6.21 8.49 14.00", "F -2.04 7.19 12.89", "F 4.78 5.53 12.69", "F 6.60 0.54 12.69", "F 9.47 1.22 12.46", "F -0.79 4.80 10.93", "F 1.87 3.13 10.06", "F -0.84 1.62 9.95"], "others": ["N 0.95 2.28 13.42", "N 1.85 2.95 13.11", "N 2.77 3.63 12.91", "Ga 0.44 0.52 12.71", "Ga 3.27 4.96 11.59", "Ga 7.84 1.46 11.54", "Ga -2.32 7.60 11.20", "N 2.07 6.27 11.17", "N 7.30 3.18 11.16", "N 1.56 0.23 11.15", "Ga 5.43 0.12 11.12", "Ga 5.69 6.15 11.11", "N 4.46 1.70 11.09", "N 4.87 7.83 11.05", "Ga 5.57 3.03 10.35", "Ga 3.13 7.61 10.32", "N -0.59 7.78 10.32", "Ga 2.84 1.41 10.31", "Ga 0.46 6.14 10.30", "N -3.38 6.24 10.30", "Ga 8.27 4.46 10.29", "N 4.66 4.73 10.24", "N 7.16 0.20 10.22", "Ga 5.93 8.93 10.07", "Ga 4.32 5.31 8.44", "Ga -0.90 8.34 8.44", "N 0.62 5.52 8.43", "Ga 6.83 0.79 8.42", "N 3.06 0.95 8.42", "N -2.17 4.01 8.41", "N 5.88 2.49 8.41", "Ga 7.16 6.78 8.40", "N 3.41 7.03 8.40", "Ga 1.54 3.85 8.29", "N -4.61 8.51 8.27", "Ga 9.57 2.34 8.24", "Ga 4.20 2.27 7.52", "Ga -1.08 5.33 7.51", "Ga 1.73 6.85 7.51", "Ga 6.95 3.79 7.50", "N -1.99 7.03 7.50", "N 0.79 8.55 7.49", "N 6.03 5.50 7.49", "N 3.25 3.98 7.48", "N 0.47 2.48 7.48", "Ga 4.48 8.32 7.48", "Ga 1.41 0.77 7.47", "N 8.52 0.96 7.47"]}, "run_times": ["r²SCAN+rVV10 relaxation of the starting surface in our DFT code, with other functionals' single points (96 atoms): 776 s on 16 vCPUs (AMD EPYC).", "r²SCAN+rVV10 relaxations of a gas in our DFT code, with other functionals' single points, 5 runs (1 to 4 atoms): 29 to 1,851 s each on 8 vCPUs (AMD EPYC, Intel Xeon).", "relaxations with the treatment undone, on the learned potential PET-MAD-S (1.6): 23 s on 16 vCPUs (AMD EPYC 9755).", "HSE06 single points in our DFT code, from r²SCAN+rVV10's states, 2 runs (96 to 104 atoms): 29 to 58 s each on one H100.", "basin hopping on the learned potentials PET-MAD-XS and PET-MAD-S (1.6), 7 runs (104 atoms): 1,128 to 1,942 s each on 16 vCPUs (AMD EPYC, Intel Xeon).", "random changes to structures, with no calculation: 9 s on 4 vCPUs (AMD EPYC).", "relaxations with a learned potential, and not DFT, 8 runs (104 atoms): 2 to 58 s each on one shared H100.", "r²SCAN+rVV10 relaxations of a coverage's candidates in our DFT code, with other functionals' single points, 4 runs (104 atoms): 606 to 5,004 s each on 16 vCPUs (AMD EPYC, AMD EPYC 9755, Intel Xeon 6975P-C).", "r²SCAN+rVV10 relaxations of the surfaces that products leave behind, in our DFT code, with other functionals' single points (100 atoms): 507 s on 16 vCPUs (AMD EPYC)."]}